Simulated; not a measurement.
{"formula": "TlPuGeS4", "space_group": "P-1", "property": "relaxed structure and formation energy", "method": {"name": "r²SCAN+rVV10", "program": "dft", "known_error": "On compounds of Pa to Cm in our tests, with or without rVV10, it missed over 50 measured formation enthalpies by 0.07 to 0.08 eV per atom and 147 volumes by 2.2% on average."}, "notes": ["A learned potential took the relaxation's first steps, and DFT finished it. No distortion of lower symmetry was looked for, except any that an order of spins or orbitals brings, so the crystal may be unstable against one.", "The values with spin–orbit coupling rest on a further run, with no atom moved and the spins started along c. All the others leave it out. With Pa to Cm we haven't tested the coupling's effect on the formation energy against measurement, and it can differ much between functionals and between programs.", "The hull is built from a list of measured and predicted phases of these elements, in the same method. Most of those were relaxed by a learned potential and then loosely by DFT, which in a few left the potential's cell as it was.", "In our tests the cohesive energies of Th to Cm missed by up to 1 eV per atom.", "Without spin–orbit coupling, which lowers free atoms of Tl, Pb, Bi and Po, the cohesive energy is too high.", "The density takes Pu's mass number as 244.", "A label such as S1 counts that element's sites, in the structure's order.", "Our list of phases has no other structure of this formula, so none was compared.", "A partly filled 5f shell has several states in r²SCAN, and a calculation can end in one that is up to 0.1 eV per atom above the lowest, with another gap and another ranking of the magnetic orders. An order of the 5f electrons can distort a crystal far more here than it really does: in our tests it strained a cubic one by 3.5%.", "The moments on plutonium are the spins alone, without the orbital moment, which opposes the spin and is usually as large or larger. The real moments on plutonium, and their order, may be quite different, or they may vanish. With five 5f electrons plutonium's real moment is about 1 μB at most, and with six it is zero, so a larger spin here doesn't mean a larger real moment.", "Plutonium has no stable isotope, so this crystal is radioactive.", "With spin–orbit coupling a gap in r²SCAN+rVV10 is usually too narrow, so it needn't be nearer the real one than the gap without.", "r²SCAN+rVV10 can choose the wrong magnetic order, or give one to a crystal that really has none."], "caution": "Some of these results are doubtful; see the notes after them.", "structure": {"cell": {"a": 6.59, "b": 6.644, "c": 8.528, "alpha": 89.27, "beta": 72.11, "gamma": 84.04}, "sites": [["Tl", "2i", 0.2423, 0.2504, 0.0632], ["Pu", "2i", 0.2635, 0.2925, 0.5559], ["Ge", "2i", 0.2786, 0.7528, 0.3154], ["S", "2i", 0.0739, 0.7716, 0.1559], ["S", "2i", 0.0795, 0.726, 0.5775], ["S", "2i", 0.4819, 0.5169, 0.7326], ["S", "2i", 0.4865, 0.9986, 0.2926]], "relaxed_in": "r²SCAN+rVV10", "before_relaxation": {"source": "a calculated one from the Alexandria database", "space_group": "P2_1/m", "cell": {"a": 6.608, "b": 6.616, "c": 8.774, "beta": 107}, "sites": [["Tl", "2e", 0.2391, 0.25, 0.4328], ["Pu", "2e", 0.2686, 0.25, 0.9439], ["Ge", "2e", 0.7253, 0.25, 0.8238], ["S", "2e", 0.9245, 0.25, 0.6608], ["S", "2e", 0.9266, 0.25, 0.0771], ["S", "4f", 0.4993, 0.5089, 0.7895]]}}, "values": {"formation_energy_eV_per_atom": -1.079, "energy_above_hull_meV_per_atom": 3, "cohesive_energy_eV_per_atom": 4.28, "band_gap_eV": 0.77, "gap_is_direct": false, "least_direct_gap_eV": 0.81, "density_g_per_cm3": 6.1, "volume_Å3_per_atom": 25.23, "magnetic_order": "ferromagnetic", "kind_of_order_is_decided_in_this_method": false, "net_moment_μB_per_formula_unit": 5.0, "formation_energy_with_spin_orbit_eV_per_atom": -1.041, "band_gap_with_spin_orbit_eV": 0.61, "dimensions_of_bonding": 3, "is_polar": false, "nearest_neighbours_Å": {"Ge–S": 2.18, "Pu–S": 2.82, "Tl–S": 3.14}, "neighbours": {"Tl": "8 S at 3.14 to 3.55 Å", "Pu": "7 S at 2.82 to 2.99 Å", "Ge": "4 S (1 at 2.18, 2 at 2.21 and 1 at 2.23 Å) [GeS₄ tetrahedron, angles 101 to 116°]", "S1": "1 Ge at 2.18 Å, 1 Pu at 2.82 Å and 3 Tl (1 at 3.21, 1 at 3.48 and 1 at 3.55 Å)", "S2": "1 Ge at 2.23 Å, 2 Pu at 2.84 and 2.99 Å and 1 Tl at 3.14 Å", "S3 and S4": "1 Ge at 2.21 Å, 2 Pu at 2.88 to 2.95 Å and 2 Tl at 3.24 to 3.37 Å"}, "shortest_distances_of_other_pairs_Å": {"Pu–Ge": 3.44, "Tl–Ge": 3.76}, "lowest_mixture_of_other_formulas": [{"formula": "Tl2Ge2S5", "space_group": "C2/c", "share_of_atoms": 0.643, "formation_energy_eV_per_atom": -0.485, "structure_is_from": "the Materials Project"}, {"formula": "Pu2S3", "space_group": "Pnma", "share_of_atoms": 0.357, "formation_energy_eV_per_atom": -2.157, "structure_is_by_analogy": true}], "energy_above_that_mixture_meV_per_atom": 3}, "notes_on_the_results": {"notes": ["The crystal's relaxation began in space group P2_1/m with 14 atoms in the primitive cell, and didn't keep that symmetry.", "Through its 8 S, Tl shares faces with 2 Pu, edges with 4 Tl, 1 Pu and 3 Ge, and corners with 2 Tl, 5 Pu and 2 Ge. Through its 7 S, Pu shares faces with 2 Tl, edges with 1 Tl, 3 Pu and 3 Ge, and corners with 5 Tl and 1 Ge. Through its 4 S, Ge shares edges with 3 Tl and 3 Pu, and corners with 2 Tl and 1 Pu.", "The formation energy is relative to hcp Tl, distorted δ-Pu (not its usual form, antiferromagnetic in r²SCAN+rVV10, unlike the real metal), diamond Ge and orthorhombic S₈.", "The magnetic order is undecided, since an order that lay near or below parallel spins in rougher runs has no final run on this structure.", "The band gap is indirect, from the zone-boundary point k = (0.5, 0, 0.5) to Γ. Both edges of the gap belong to the majority spin. The least direct gap within one spin lies at Γ. r²SCAN puts the filled 5f levels of plutonium too high and the empty ones too low, so the real gap may be much wider than r²SCAN's. Here k is in the reciprocal axes of the conventional cell.", "Spin–orbit coupling changes the gap by at most a third, and on average narrows the direct gaps by under a third of the least one, so the bands are taken not to be inverted by it."]}, "run_times": {"relaxation_and_ground_state": ["The learned potential PET-OMat, first guess at the structure, which DFT may not use (14 atoms): 10 s on 4 vCPUs (Intel Xeon).", "r²SCAN+rVV10 single point (14 atoms, 24 k-points, spin-polarised): 2.0 min on 4 vCPUs (Intel Xeon).", "r²SCAN+rVV10 single point, 18 runs (spin-polarised): from 21 s (14 atoms, 36 k-points, light settings) to 3.0 min (14 atoms, 120 k-points) on 16 vCPUs, summing to 19 min.", "r²SCAN+rVV10 relaxation, 6 runs (spin-polarised): from 1.8 min (14 atoms, 120 k-points, 2 steps) to 43 min (28 atoms, 36 k-points, 22 steps) on 16 vCPUs (Intel Xeon), summing to 2.0 h.", "r²SCAN+rVV10 single point with band energies, 3 runs (14 atoms, spin-polarised): from 71 s (45 k-points, bands at 17 k-points) to 3.0 min (120 k-points, bands at 203 k-points) on 16 vCPUs (Intel Xeon), summing to 6.8 min.", "r²SCAN+rVV10+SOC single point with band energies, 2 runs (14 atoms, 45 k-points): 7.4 min (bands at 17 k-points) and 26 min (with a search for the band edges over many further k-points) on 16 vCPUs (Intel Xeon).", "Together these used 48 vCPU-hours."]}}